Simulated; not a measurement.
{"formula": "CaBi2O6", "space_group": "P-31m", "property": "band gap", "method": {"name": "HSE06, without phonons or spin–orbit coupling, but for the values that name the coupling", "program": "dft", "known_error": "In our tests on 150 semiconductors to which it gave 1 to 4 eV, HSE06 missed the measured gap by 0.3 eV on average, and was up to about 1 eV too narrow in ionic ones."}, "notes": ["HSE06's band edges were sought on its k-mesh, at points where the ground state's bands lie at or near their edges, and where its own levels pointed to a narrower gap. So a place that symmetry doesn't fix is usually taken from those bands, and is only rough.", "The change that spin–orbit coupling makes to the gap is from HSE06 made self-consistent with it.", "Coordinates of k are in the reciprocal axes of the conventional cell."], "caution": "The crystal's structure or ground state is in some doubt; see the notes after the results.", "values": {"band_gap_eV": 2.63, "gap_type": "indirect", "valence_top_at": "near k = (0.34, 0.32, 0.26)", "conduction_bottom_at": "Γ", "least_direct_gap_eV": 2.83, "least_direct_gap_at": "Γ", "band_gap_with_spin_orbit_eV": 2.67, "least_direct_gap_with_spin_orbit_eV": 2.87}, "structure": {"cell": {"a": 5.534, "c": 5}, "sites": [["Ca", "1a", 0, 0, 0], ["Bi", "2d", "1/3", "2/3", 0.5], ["O", "6k", 0.36, 0, 0.2713]], "relaxed_in": "r²SCAN", "starting_structure": "a calculated one from the Open Quantum Materials Database"}, "ground_state": {"method": "r²SCAN", "program": "dft", "energy_above_hull_meV_per_atom": 28, "band_gap_eV": 1.61, "band_gap_with_spin_orbit_eV": 1.65, "magnetic_order": "none"}, "notes_on_the_results": {"notes": ["The remaining notes are on the crystal's structure and ground state.", "Learned potentials relaxed some other structures of this formula and put them higher, and DFT didn't calculate them, so one may still be lower."]}, "run_times": {"this_property": ["HSE06 single point with band energies, 2 runs (9 atoms, bands at 1 k-point): 9 s (36 k-points) and 12 s (80 k-points) on 16 vCPUs (AMD EPYC).", "HSE06+SOC single point with band energies (9 atoms, 36 k-points, bands at 1 k-point): 35 s on 16 vCPUs (AMD EPYC).", "Together these used 15 vCPU-minutes."]}}